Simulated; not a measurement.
{"formula": "Y3Au7Sn3", "space_group": "P6_3/m", "property": "orbital make-up of the electronic states", "method": {"name": "r²SCAN, with Löwdin's projections of the states", "program": "our DFT code", "known_error": "In our tests on 61 crystals, our DFT code and VASP agreed within 0.05 eV on a centre and 1 point on a share nine times in ten, but another choice of orbitals often changes a share by 10 to 60% of itself, and typically moves a centre by 0.1 eV, or by 0.3 for an early metal's d and 0.7 for a metal's p."}, "notes": ["Our DFT code projects the states on free atoms' orbitals, made orthogonal by Löwdin's method, and our own script averages over energy, so counts and shares are approximate.", "A shell's centre is the mean energy of the middle 80% of its filled states, over all its element's atoms, and its marks are the means around their 10% and 90% points. Its count includes its share of the bonds, so a formally empty shell has one too.", "Energies are from the Fermi level, and states are counted down to −12 eV, or −17 for Y 4d, Sn 5s and Sn 5p. A shell may have gaps between its marks, so its centre is a mean and needn't be a level. Weight in a distant band can pull a mark far out, and the centre too.", "Densities of states are of both spins, and are converged to about 5%, except beside narrow peaks and in dips. Those at the Fermi level are averaged over about 0.1 eV, so beside a steep edge they take in its tail.", "The rest of the states lies in shells that aren't named, such as most elements' outer s, or in no orbital, as between the atoms. Most metals' empty p shells aren't projected on, so their neighbours' counts and shares take in part of that weight.", "The d shell of Y is wide enough to take in part of the neighbours' states, so its weight in the filled states and at the Fermi level can be too high.", "These states are calculated without spin–orbit coupling, which would split Au 5d and Sn 5p."], "values": {"filled_shells": {"Y 4d": {"electrons_per_atom": 2.2, "centre_eV": -2.92, "lower_mark_eV": -6.8, "upper_mark_eV": -0.3}, "Au 5d": {"electrons_per_atom": 9.6, "centre_eV": -4.9, "lower_mark_eV": -6.2, "upper_mark_eV": -3.4}, "Sn 5s": {"electrons_per_atom": 1.5, "centre_eV": -7.69, "lower_mark_eV": -9.8, "upper_mark_eV": -2.3}, "Sn 5p": {"electrons_per_atom": 3.1, "centre_eV": -3.24, "lower_mark_eV": -6.6, "upper_mark_eV": -0.6}}, "states_at_the_fermi_level_per_eV_per_atom": 0.38, "mean_states_per_eV_per_atom_in_ranges_from_the_fermi_level": {"−1.5 to 0 eV": 0.45, "−0.3 to 0 eV": 0.41, "0 to 0.3 eV": 0.28, "0 to 1.5 eV": 0.3}, "shares_at_the_fermi_level_percent": {"Y 4d": 40, "Sn 5p": 28, "Au 5d": 12, "Sn 5s": 2, "the rest": 17}, "states_at_the_fermi_level_per_eV_per_atom_of_its_element": {"Y 4d": 0.66, "Au 5d": 0.086, "Sn 5s": 0.037, "Sn 5p": 0.46}}, "structure": {"cell": {"a": 8.191, "c": 9.514}, "sites": [["Y", "6h", 0.3215, 0.0207, 0.25], ["Au", "2c", "1/3", "2/3", 0.25], ["Au", "12i", 0.015, 0.6669, 0.0976], ["Sn", "2b", 0, 0, 0], ["Sn", "4f", "1/3", "2/3", 0.5409]], "relaxed_in": "r²SCAN", "starting_structure": "a measured one from the Crystallography Open Database"}, "ground_state": {"method": "r²SCAN", "program": "our DFT code", "energy_above_hull_meV_per_atom": 11, "magnetic_order": "none"}, "notes_on_the_results": {"notes": ["Within 1.5 eV of the Fermi level the density of states, per eV and atom and averaged over about 0.1 eV, is highest (0.57) at −0.90 eV. Within 1.5 eV of the Fermi level it is lowest (0.19) at +0.45 eV."]}, "run_times": {"this_property": ["Our DFT code, r²SCAN single point with density of states (26 atoms, 100 k-points, 700-point k-mesh for the density of states): 80 s on 16 vCPUs (AMD EPYC)."]}}